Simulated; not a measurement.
{"formula": "Y2ScCu4Ge4", "space_group": "Immm", "property": "plasma frequency and Fermi velocity", "method": {"name": "r²SCAN", "program": "The DFT code and BoltzTraP2 26.3.1", "known_error": "In our tests on 28 metals, its plasma frequencies missed the measured ones by 13% in the median and were mostly too high, most of all in the magnets Fe and FeSn, at 1.7 and 2.6 times the measured."}, "notes": ["BoltzTraP2 interpolated the bands from 1272 irreducible k-points. The sums over the Fermi surface are at 300 K, without spin–orbit coupling. The plasma frequency is Drude's, unscreened. All electrons are taken to have one mean free path λ, which isn't calculated. Correlations that make electrons heavier are left out."], "values": {"plasma_frequency_eV": 3.2, "rms_fermi_velocity_1e5_m_per_s": 5.92, "resistivity_times_mean_free_path_1e-16_ohm_m2": 30.3, "lowest_plasma_frequency_eV": 2.43, "highest_plasma_frequency_eV": 4.01, "resistivity_times_mean_free_path_along_best_axis_1e-16_ohm_m2": 21.0, "resistivity_times_mean_free_path_along_worst_axis_1e-16_ohm_m2": 50.7}, "structure": {"cell": {"a": 4.165, "b": 6.503, "c": 13.751}, "sites": [["Y", "4i", 0, 0, 0.37], ["Sc", "2b", 0, 0.5, 0.5], ["Cu", "8l", 0, 0.1898, 0.1695], ["Ge", "4g", 0, 0.3006, 0], ["Ge", "4j", 0.5, 0, 0.2134]], "relaxed_in": "r²SCAN", "starting_structure": "a calculated one from the Open Quantum Materials Database"}, "ground_state": {"method": "r²SCAN", "program": "dft", "energy_above_hull_meV_per_atom": 17, "magnetic_order": "none"}, "notes_on_the_results": {"notes": ["The plasma frequency is 4.01 eV along a, 2.94 along b and 2.43 along c, with a root mean square of 3.20. On their own k-mesh, these sums have 0.19 states per eV and atom at the Fermi level.", "The resistivity times λ is 21.0 × 10⁻¹⁶ Ω m² along a, 31.5 along b and 50.7 along c, with a harmonic mean of 30.3."]}, "run_times": {"this_property": ["r²SCAN single point with band energies, 7 runs (11 atoms, 240 k-points): from 8 s (bands at 188 k-points) to 46 s (bands at 1,272 k-points) on 16 vCPUs (AMD EPYC), summing to 2.2 min.", "BoltzTraP2, band interpolation and Boltzmann transport, 4 runs (11 atoms, 4 bands): from 3 s (77 irreducible k-points) to 8 s (1,272 irreducible k-points) on 4 vCPUs (AMD EPYC), summing to 21 s.", "Together these used 37 vCPU-minutes."]}}